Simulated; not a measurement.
{"formula": "AgGaAl2", "space_group": "P4/mmm", "property": "relaxed structure and formation energy", "method": {"name": "r²SCAN", "program": "dft", "known_error": "On alloys and other crystals with few anions or none in our tests, it missed measured formation enthalpies by 0.05 eV per atom and volumes by 1.5% on average. Its competing phases and elements may have used any of our builds. Put on one zero, their energies agreed within 0.13 meV per atom in nine of ten, but about one magnetic run in fifty ended in another state."}, "notes": ["A learned potential took the relaxation's first steps, and DFT finished it. No distortion of lower symmetry was looked for, except any that an order of spins or orbitals brings, so the crystal may be unstable against one.", "The hull is built from a list of measured and predicted phases of these elements, in the same method. Most of those were relaxed by a learned potential and then loosely by DFT, which in a few left the potential's cell as it was.", "In our tests the cohesive energies of 22 transition metals missed by 0.4 eV per atom on average, and a compound carries its elements' errors in proportion.", "The states at the Fermi level are averaged over about 0.1 eV.", "The formation energy is relative to fcc Ag, α-Ga and fcc Al."], "caution": "Some of these results are doubtful; see the notes after them.", "values": {"formation_energy_eV_per_atom": 0.056, "energy_above_hull_meV_per_atom": 77, "cohesive_energy_eV_per_atom": 3.17, "band_gap_eV": 0.0, "states_at_fermi_level_per_eV_per_atom": 0.3, "unenhanced_sommerfeld_coefficient_mJ_per_K2_per_mol_of_atoms": 0.71, "density_g_per_cm3": 5.79, "volume_Å3_per_atom": 16.6, "magnetic_order": "none", "dimensions_of_bonding": 3, "is_polar": false, "nearest_neighbours_Å": {"Ag–Al": 2.83, "Ga–Ga": 2.88}, "neighbours": {"Ag": "8 Al at 2.83 Å and 4 Ag at 2.88 Å [cuboctahedron]", "Ga": "4 Ga at 2.88 Å and 8 Al at 2.89 Å [cuboctahedron]", "Al": "4 Ag at 2.83 Å, 4 Al at 2.88 Å and 4 Ga at 2.89 Å [cuboctahedron]"}, "lowest_mixture_of_other_formulas": [{"formula": "AgAl", "space_group": "Pmmn", "share_of_atoms": 0.5, "formation_energy_eV_per_atom": -0.043, "structure_is_from": "Alexandria"}, {"formula": "Al", "share_of_atoms": 0.25}, {"formula": "Ga", "share_of_atoms": 0.25}], "energy_above_that_mixture_meV_per_atom": 77}, "structure": {"cell": {"a": 2.877, "c": 8.025}, "sites": [["Ag", "1a", 0, 0, 0], ["Ga", "1b", 0, 0, 0.5], ["Al", "2h", 0.5, 0.5, 0.2443]], "relaxed_in": "r²SCAN", "before_relaxation": {"source": "a calculated one from the Alexandria database", "space_group": "P4/mmm", "cell": {"a": 2.927, "c": 8.091}, "sites": [["Ag", "1a", 0, 0, 0], ["Ga", "1b", 0, 0, 0.5], ["Al", "2h", 0.5, 0.5, 0.2384]]}}, "notes_on_the_results": {"notes": ["Another structure of this formula, one from Alexandria in space group R-3m, lies 31 meV per atom below the crystal. That structure has a formation energy of 0.024 eV per atom and 16.5 Å³ per atom, and is listed with 4 atoms in its primitive cell. On its own mesh of k-points, that structure's gap is zero in r²SCAN.", "No moments survive from a start with parallel spins."]}, "run_times": {"relaxation_and_ground_state": ["The learned potential PET-MAD, first guess at the structure, which DFT may not use (4 atoms): 14 s on 4 vCPUs (AMD EPYC).", "r²SCAN single point, 3 runs (4 atoms): from 6 s (432 k-points, light settings) to 9 s (432 k-points, spin-polarised, light settings) on 4 vCPUs (Intel Xeon), summing to 22 s.", "r²SCAN relaxation, 2 runs (4 atoms, 588 k-points): 11 s (4 steps) and 13 s (8 steps) on 4 vCPUs (Intel Xeon).", "r²SCAN relaxation (4 atoms, 3,240 k-points, 6 steps): 11 s on 16 vCPUs (Intel Xeon).", "r²SCAN single point with band energies (4 atoms, 726 k-points, bands at 288 k-points): 11 s on 4 vCPUs (Intel Xeon).", "Together these used 7.7 vCPU-minutes."]}}